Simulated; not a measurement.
{"formula": "NaCl", "space_group": "Fm-3m", "property": "the electronic and static permittivities, Born charges and optical vibrations at Γ", "method": {"name": "the dielectric response, starting from the crystal as relaxed in r²SCAN0", "program": "our DFT code", "run_in": "r²SCAN0", "as_run": ["Our DFT code calculated the response to a field and the vibrations at Γ by perturbation theory in r²SCAN0, for the relaxed crystal."], "by_quantity": ["birefringence: r²SCAN0, of the electrons alone, at long wavelengths; in size", "refractive index: r²SCAN0, of the electrons alone, at long wavelengths"], "in_general": "Perturbation theory gives the electronic permittivity and, except in most magnets, the Born charges. Where it can't take the ground state's functional, another stands in. Harmonic vibrations give the ions' part. Against measurements, r²SCAN's electronic permittivity was typically 5% off (HSE06's 2%), at worst 31% high or 66% low, and the top frequency 3%. Across 120 crystals, r²SCAN's static permittivity was typically 4% off below 20, and 21% above. Our DFT code gives the electrons' response and force constants. A repeat uses VASP. Our own scripts take slopes where runs give only forces or Berry phases, impose symmetry and sum rules, find the modes, and apply Gonze and Lee's formulas."}, "notes": ["Our DFT code calculated the response to a field and the vibrations at Γ by perturbation theory in r²SCAN0, for the relaxed crystal."], "structure": {"cell": {"a": 5.597}, "sites": [["Na", "4a", 0, 0, 0], ["Cl", "4b", 0.5, 0.5, 0.5]], "relaxed_in": "r²SCAN0", "starting_structure": "a measured one from the Crystallography Open Database"}, "values": {"electronic_permittivity": 2.34, "static_permittivity": 5.5, "refractive_index": 1.531, "birefringence": 0, "lowest_optical_vibration_at_Γ_in_cm⁻¹": 173, "highest_vibration_at_Γ_without_the_longitudinal_shift_in_cm⁻¹": 173, "highest_vibration_at_Γ_with_the_longitudinal_shift_in_cm⁻¹": 265}, "notes_on_the_results": {"notes": ["Electronic permittivity ε∞, with the ions held: 2.34. Well below the gap and above the vibrations, the mean gives a refractive index of 1.531.", "Born charges in e, as means over directions: Na +1.08, Cl −1.08.", "Static permittivity, with the ions free and the cell held: 5.49. The ions' part comes from the vibration at 173 cm⁻¹, whose kinetic energy is 61% Na and 39% Cl.", "Optical vibrations at Γ, without the longitudinal shift, in cm⁻¹: 173* (×3). Those marked * are infrared-active. With the field that a long polar wave brings, the highest frequency in any direction is 265 cm⁻¹."]}, "run_times": {"this_calculation": ["Our DFT code, r²SCAN0 DFPT Γ-point phonons with their ground state (2 atoms, 6×6×6 k-mesh): 14 s on 16 vCPUs (Intel Xeon).", "Our DFT code, r²SCAN0 single point (2 atoms, 4×4×4 k-mesh): 2 s on 16 vCPUs (Intel Xeon).", "Our DFT code, r²SCAN0 DFPT permittivity and Born charges with their ground state (2 atoms, 4×4×4 k-mesh): 4 s on 16 vCPUs (Intel Xeon).", "Together these used 5.3 vCPU-minutes."]}}